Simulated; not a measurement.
{"formula": "Co3InN", "space_group": "Pm-3m", "property": "Bader charges", "method": {"name": "r²SCAN, with Bader's analysis of the density", "program": "our DFT code", "known_error": "In our tests on over 100 crystals, our DFT code's and VASP's mean charges of an element differed by 0.01 e in the median, and by about 0.3 e at most, in perchlorates, where our DFT code's match a calculation with all the electrons."}, "notes": ["A Bader charge is not an oxidation state: in a salt it's usually smaller, and in an alloy it also counts how the atoms share the space.", "Our own script averages the atoms' charges, and gives any maximum of the density on a bond between two like atoms of a non-metal or metalloid to those atoms.", "Electrons between the atoms, as in an electride, count as an atom's unless the density has a maximum there.", "The remaining notes are on the crystal's structure and ground state.", "r²SCAN can give a metal moments that are too large, or that the real one lacks, and can choose the wrong order.", "r²SCAN puts the magnetic metals Cr, Fe and Co too low in energy beside many of their compounds, so this crystal's energy above the hull may be too high."], "values": {"mean_charges_e": {"Co": 0.31, "In": 0.45, "N": -1.37}, "mean_basin_volumes_Å3": {"Co": 10.8, "In": 15.3, "N": 8.2}}, "structure": {"cell": {"a": 3.821}, "sites": [["Co", "3c", 0, 0.5, 0.5], ["In", "1a", 0, 0, 0], ["N", "1b", 0.5, 0.5, 0.5]], "relaxed_in": "r²SCAN", "starting_structure": "a calculated one from the Materials Project"}, "ground_state": {"method": "r²SCAN", "program": "our DFT code", "energy_above_hull_meV_per_atom": 41, "magnetic_order": "ferromagnetic"}, "run_times": {"this_property": ["Our DFT code, r²SCAN single point with Bader charges (5 atoms, 1,458 k-points, spin-polarised): 11 s on 4 vCPUs (AMD EPYC)."]}}